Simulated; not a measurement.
{"material": "amorphous SiO₂/largely crystalline HfO₂ with an oxide layer of 50% Nb and 50% P", "family": "dipole layers between amorphous silica and largely crystalline hafnia", "design": {"dopant": "P", "codopant": "Nb", "share": 50}, "added_cations_1e14_per_cm2": {"Nb": 3.63, "P": 3.63}, "method": "Learned potentials made this structure. NEP89 quenched the two films, and PET-MAD relaxed them, and then, with every mass set to 25 u, melted the middle of the stack at 5000 K, held it at 3200 K for 4.5 ps, cooled it to 1400 K in 9 ps and then to 100 K, and relaxed it. r²SCAN at 500 eV (PAW, Γ point, dipole correction) then relaxed it for up to 12 steps, towards 0.12 eV/Å. Atoms tagged 0 stayed where the potentials put them, and those tagged 2 moved as one body. The undoped stacks' and crystalline oxides' values were calculated beforehand in the DFT code, with the same PAW files. A threshold shift is the vacuum step of a blank, which is the same stack with a layer of HfO₂, less this stack's. In trials with P alone, no chain of bonds joined the silica to the hafnia in 3 of 16 cells. The shift of such a cell is that of two separate faces with the oxide between them, and not of a bonded gate stack.", "check_against_measurements": "This method missed its check: for six elements, differences between mean shifts were 0.32 V off, where 0.25 was allowed and predicting no change gives 0.44. That supports a large change's direction, and not its size. The other quantities are unchecked. No measured shift was compared for Nb. No measured shift was compared for P.", "limits": "There is no silicon channel, gate metal or fixed charge, and the layer was put at the interface by hand. The potentials have no explicit long-range electrostatics. PET-MAD's energies favour large dipoles more than r²SCAN's do, so it probably exaggerates differences between layers. The slab's free faces can set its gap. The melt's height is fixed by an assumed volume for each oxide, which the added thickness mostly repeats.", "note": "This is one small glass. Its step scatters from glass to glass by 0.6 to 1.2 V, depending on the layer, so only the mean of many is a prediction. A state's shares are as the DFT code divides it among the atoms, and another division would give other shares.", "zero_of_the_shifts": "The blank only adds HfO₂ to HfO₂, which should shift nothing, yet its vacuum step lies 0.26 ± 0.05 V from that of the stack with no layer, for an unknown cause. So the zero of these shifts is unsure by about that much, and those from the blank were mostly more negative than the measured ones.", "threshold_shift_of_all_cells_V": {"mean": -0.368, "standard_error": 0.099, "cells": 125, "mean_from_the_stack_with_no_layer": -0.098}, "r2SCAN": {"vacuum_step_hafnia_less_silica_eV": -0.814, "slab_gap_eV": 3.143, "highest_filled_state_shares": {"O": 0.94, "Si": 0.0, "Hf": 0.05, "Nb": 0.0, "P": 0.0}, "lowest_empty_state_shares": {"O": 0.3, "Si": 0.0, "Hf": 0.03, "Nb": 0.66, "P": 0.01}, "threshold_shift_V": -0.876, "largest_force_left_eV_per_angstrom": 0.08, "dopants": {"Nb": {"effective_coordination_number": 5.04, "oxygen_bond_angstrom": 1.96, "share_of_its_oxygens_on_Si": 0.05, "share_of_its_oxygens_on_Hf": 0.65}, "P": {"effective_coordination_number": 3.96, "oxygen_bond_angstrom": 1.538, "share_of_its_oxygens_on_Si": 0.19, "share_of_its_oxygens_on_Hf": 0.44}}, "Si_O_Si_bridges": 45, "oxygens_on_one_Si": 6, "O_O_bonds": 0}, "structure_from_the_learned_potentials": {"cell_angstrom": [10.5, 10.5, 30.0], "elements": "O O O O O O O O O Si O O Si Si O Si Si Si O O O O O O O Si O O O O O Si O O O O O O O O O O Si Si Si O Si O O O Si O O O Si Si O O Si Si Si O Si O Si Si O O Si O Si Si O Hf O O O O O O O Hf Hf O O O Hf Hf O Hf O O O Hf Hf O Hf O O O Hf O O O O O O Hf O O O O Hf O O Hf O Hf Hf O O O O Hf O Hf O O O O O Hf O Hf Hf O Hf Hf O Hf O Hf O O O O O Nb O P O P O O O O O P O O O O O O O Nb Nb O Nb O P O", "tags": "1001000100101011101011011101100011011110001100100000001011101111101100002221211212211121211222111111121212112122211111221221121112222212212221221111111111111111111111111111", "positions_angstrom": [[2.364, 2.611, 10.171], [7.977, 2.748, 6.898], [0.426, 9.484, 7.481], [2.992, 9.775, 12.386], [2.584, 2.646, 5.771], [4.185, 0.449, 6.232], [9.515, 9.741, 5.294], [1.481, 5.901, 9.781], [2.039, 4.202, 7.797], [7.746, 1.691, 8.094], [0.336, 9.44, 12.183], [6.371, 1.012, 7.637], [2.585, 1.151, 9.493], [0.568, 9.525, 5.854], [5.843, 9.004, 17.34], [5.284, 4.959, 9.755], [1.504, 6.054, 11.38], [9.56, 9.828, 8.268], [6.525, 10.141, 10.223], [1.297, 8.131, 5.357], [8.537, 6.083, 10.188], [4.066, 0.541, 9.757], [8.597, 4.931, 5.657], [8.663, 8.204, 11.783], [7.504, 2.037, 9.679], [3.155, 3.469, 11.277], [0.085, 3.268, 6.269], [7.079, 3.733, 12.441], [5.804, 5.786, 11.087], [8.351, 9.051, 7.513], [9.152, 0.88, 8.098], [5.559, 10.349, 6.89], [1.225, 3.174, 14.24], [10.488, 6.224, 11.943], [2.138, 6.81, 7.533], [1.559, 0.269, 10.396], [9.818, 9.152, 9.69], [6.7, 1.301, 12.215], [2.291, 4.709, 11.832], [9.245, 4.48, 8.241], [2.243, 1.184, 7.923], [7.773, 6.522, 7.608], [8.912, 6.616, 11.67], [3.653, 8.339, 12.053], [9.147, 3.828, 6.733], [1.614, 5.299, 5.474], [7.185, 2.375, 13.348], [8.038, 7.598, 5.271], [1.598, 0.23, 5.521], [6.657, 4.666, 8.868], [1.607, 3.85, 6.279], [4.051, 5.562, 8.791], [10.165, 6.702, 6.637], [6.602, 9.758, 5.75], [7.361, 0.888, 10.836], [1.216, 6.734, 6.198], [1.411, 1.121, 13.053], [4.412, 7.993, 13.459], [5.055, 9.738, 9.692], [2.69, 1.112, 6.354], [6.494, 5.218, 12.478], [2.461, 7.278, 11.821], [9.521, 9.432, 11.241], [4.502, 8.549, 10.675], [1.59, 10.404, 11.973], [8.066, 5.465, 8.788], [4.583, 3.705, 10.556], [8.837, 0.377, 11.269], [8.619, 6.443, 6.235], [5.19, 9.317, 8.122], [2.451, 5.576, 8.545], [8.099, 9.102, 5.901], [5.543, 3.994, 22.911], [4.074, 7.495, 24.299], [2.778, 2.248, 24.674], [4.138, 2.474, 20.448], [5.22, 9.244, 24.724], [3.975, 4.74, 18.651], [7.005, 7.535, 19.323], [8.073, 3.996, 22.721], [6.374, 2.609, 17.233], [6.66, 5.744, 23.202], [1.409, 2.247, 23.199], [4.244, 0.012, 19.656], [4.174, 5.699, 20.975], [4.036, 2.12, 17.725], [1.41, 9.246, 23.196], [2.626, 4.065, 17.278], [10.471, 2.244, 24.725], [2.548, 0.495, 20.494], [2.088, 7.348, 18.772], [2.779, 9.249, 24.671], [2.777, 5.75, 24.672], [4.073, 0.494, 24.301], [8.208, 4.055, 20.602], [9.012, 3.699, 18.692], [2.924, 4.159, 20.584], [6.9, 2.145, 21.082], [10.266, 0.519, 16.307], [6.844, 0.422, 16.074], [5.797, 9.222, 19.394], [2.824, 7.496, 22.714], [1.903, 9.184, 21.059], [5.218, 5.744, 24.724], [6.446, 3.831, 19.375], [8.028, 5.747, 24.678], [1.609, 3.972, 19.058], [10.138, 2.401, 15.401], [0.293, 3.997, 22.912], [1.805, 5.936, 16.774], [0.294, 7.497, 22.911], [10.472, 9.246, 24.724], [9.324, 7.496, 24.304], [9.459, 2.321, 20.774], [1.593, 2.274, 20.968], [5.625, 5.905, 19.47], [9.303, 5.769, 20.475], [5.045, 1.594, 15.879], [4.072, 3.994, 24.302], [8.074, 0.496, 22.72], [6.968, 9.401, 21.088], [8.03, 2.248, 24.679], [8.075, 7.495, 22.72], [0.238, 2.458, 19.129], [1.631, 5.747, 21.115], [6.661, 2.246, 23.204], [6.659, 0.636, 19.076], [8.645, 2.134, 14.006], [4.952, 6.428, 15.79], [2.823, 0.496, 22.715], [5.545, 0.496, 22.912], [9.326, 0.494, 24.303], [0.295, 0.496, 22.908], [1.409, 5.748, 23.198], [2.803, 7.309, 20.642], [5.22, 2.245, 24.729], [6.661, 9.246, 23.201], [8.209, 0.654, 20.526], [5.547, 7.495, 22.911], [9.323, 3.995, 24.306], [8.029, 9.248, 24.677], [8.461, 7.516, 20.617], [2.821, 3.996, 22.717], [10.471, 5.746, 24.726], [1.143, 0.514, 18.936], [0.627, 8.334, 17.143], [9.338, 9.208, 19.788], [5.431, 2.151, 19.125], [0.972, 2.831, 17.004], [1.872, 7.407, 17.272], [3.327, 2.642, 12.69], [7.024, 9.457, 16.396], [6.71, 4.621, 15.473], [4.516, 7.718, 19.614], [3.096, 1.696, 14.948], [9.066, 3.826, 16.118], [5.937, 2.337, 14.358], [5.305, 5.072, 15.186], [3.017, 8.104, 16.471], [5.276, 5.272, 13.609], [9.181, 0.992, 18.622], [6.917, 5.661, 17.782], [7.831, 6.091, 12.752], [4.446, 10.154, 15.394], [6.664, 8.562, 15.176], [10.08, 10.01, 17.848], [7.609, 4.058, 17.316], [8.38, 9.177, 17.046], [4.642, 8.369, 15.314], [4.211, 4.086, 15.687], [2.305, 2.193, 13.784], [6.854, 5.695, 21.1]]}, "structure_after_r2SCAN": {"cell_angstrom": [10.5, 10.5, 30.0], "elements": "O O O O O O O O O Si O O Si Si O Si Si Si O O O O O O O Si O O O O O Si O O O O O O O O O O Si Si Si O Si O O O Si O O O Si Si O O Si Si Si O Si O Si Si O O Si O Si Si O Hf O O O O O O O Hf Hf O O O Hf Hf O Hf O O O Hf Hf O Hf O O O Hf O O O O O O Hf O O O O Hf O O Hf O Hf Hf O O O O Hf O Hf O O O O O Hf O Hf Hf O Hf Hf O Hf O Hf O O O O O Nb O P O P O O O O O P O O O O O O O Nb Nb O Nb O P O", "tags": "1001000100101011101011011101100011011110001100100000001011101111101100002221211212211121211222111111121212112122211111221221121112222212212221221111111111111111111111111111", "positions_angstrom": [[2.419, 2.701, 10.107], [7.977, 2.748, 6.898], [0.426, 9.484, 7.481], [2.966, 9.833, 12.327], [2.584, 2.646, 5.771], [4.185, 0.449, 6.232], [9.515, 9.741, 5.294], [1.474, 5.892, 9.775], [2.039, 4.202, 7.797], [7.746, 1.691, 8.094], [0.314, 9.494, 12.18], [6.371, 1.012, 7.637], [2.583, 1.209, 9.493], [0.568, 9.525, 5.854], [5.813, 9.282, 17.135], [5.294, 4.998, 9.743], [1.507, 6.078, 11.371], [9.56, 9.828, 8.268], [6.504, 10.166, 10.215], [1.297, 8.131, 5.357], [8.553, 6.094, 10.175], [4.055, 0.577, 9.742], [8.597, 4.931, 5.657], [8.659, 8.222, 11.759], [7.502, 2.056, 9.666], [3.186, 3.518, 11.26], [0.085, 3.268, 6.269], [7.004, 3.829, 12.266], [5.805, 5.92, 10.999], [8.351, 9.051, 7.513], [9.152, 0.88, 8.098], [5.559, 10.349, 6.89], [1.18, 3.329, 14.048], [10.492, 6.235, 11.934], [2.138, 6.81, 7.533], [1.519, 0.399, 10.416], [9.825, 9.182, 9.697], [6.64, 1.366, 12.178], [2.339, 4.764, 11.827], [9.245, 4.48, 8.241], [2.243, 1.184, 7.923], [7.773, 6.522, 7.608], [8.922, 6.638, 11.656], [3.618, 8.398, 11.986], [9.147, 3.828, 6.733], [1.614, 5.299, 5.474], [7.116, 2.516, 13.236], [8.038, 7.598, 5.271], [1.598, 0.23, 5.521], [6.657, 4.666, 8.868], [1.607, 3.85, 6.279], [4.051, 5.562, 8.791], [10.165, 6.702, 6.637], [6.602, 9.758, 5.75], [7.331, 0.917, 10.827], [1.216, 6.734, 6.198], [1.381, 1.148, 13.108], [4.444, 8.087, 13.346], [5.038, 9.773, 9.676], [2.69, 1.112, 6.354], [6.47, 5.327, 12.388], [2.428, 7.334, 11.785], [9.5, 9.467, 11.244], [4.456, 8.573, 10.607], [1.554, 10.474, 11.98], [8.066, 5.465, 8.788], [4.633, 3.763, 10.592], [8.796, 0.398, 11.277], [8.619, 6.443, 6.235], [5.19, 9.317, 8.122], [2.451, 5.576, 8.545], [8.099, 9.102, 5.901], [5.588, 4.328, 22.698], [4.118, 7.828, 24.086], [2.822, 2.581, 24.46], [4.152, 2.803, 20.281], [5.265, 9.578, 24.511], [3.965, 5.021, 18.428], [7.026, 7.853, 19.09], [8.117, 4.33, 22.508], [6.354, 2.872, 17.089], [6.704, 6.078, 22.989], [1.454, 2.581, 22.986], [4.298, 0.334, 19.51], [4.196, 6.013, 20.741], [4.029, 2.341, 17.584], [1.455, 9.58, 22.983], [2.584, 4.355, 17.079], [10.516, 2.578, 24.512], [2.58, 0.823, 20.289], [2.139, 7.631, 18.54], [2.823, 9.583, 24.458], [2.821, 6.084, 24.459], [4.118, 0.828, 24.088], [8.242, 4.395, 20.392], [9.014, 3.982, 18.495], [2.928, 4.482, 20.364], [6.906, 2.454, 20.863], [10.223, 0.772, 16.15], [6.848, 0.677, 15.905], [5.829, 9.532, 19.198], [2.868, 7.83, 22.501], [1.939, 9.514, 20.849], [5.263, 6.077, 24.511], [6.46, 4.154, 19.192], [8.072, 6.081, 24.465], [1.589, 4.288, 18.853], [10.089, 2.614, 15.244], [0.338, 4.331, 22.699], [1.778, 6.219, 16.549], [0.339, 7.83, 22.698], [10.516, 9.58, 24.511], [9.369, 7.83, 24.091], [9.469, 2.65, 20.592], [1.609, 2.594, 20.753], [5.636, 6.226, 19.249], [9.339, 6.081, 20.252], [5.027, 1.798, 15.765], [4.117, 4.327, 24.089], [8.118, 0.83, 22.506], [7.027, 9.71, 20.872], [8.074, 2.582, 24.466], [8.119, 7.829, 22.507], [0.249, 2.749, 18.929], [1.664, 6.084, 20.899], [6.705, 2.58, 22.991], [6.682, 0.937, 18.874], [8.585, 2.305, 13.869], [4.966, 6.648, 15.661], [2.868, 0.83, 22.502], [5.59, 0.83, 22.699], [9.37, 0.828, 24.09], [0.339, 0.83, 22.695], [1.453, 6.081, 22.985], [2.827, 7.643, 20.43], [5.264, 2.579, 24.516], [6.706, 9.579, 22.988], [8.22, 0.999, 20.333], [5.592, 7.829, 22.698], [9.368, 4.329, 24.092], [8.073, 9.582, 24.464], [8.468, 7.809, 20.399], [2.865, 4.33, 22.504], [10.515, 6.08, 24.513], [1.167, 0.802, 18.736], [0.63, 8.602, 16.928], [9.409, 9.454, 19.543], [5.445, 2.45, 18.964], [0.927, 3.102, 16.828], [1.87, 7.684, 17.051], [3.301, 2.629, 12.632], [7.036, 9.711, 16.222], [6.663, 4.816, 15.317], [4.541, 8.047, 19.418], [3.011, 1.909, 14.97], [9.022, 4.055, 15.918], [5.853, 2.566, 14.227], [5.261, 5.287, 15.045], [3.009, 8.372, 16.236], [5.224, 5.433, 13.469], [9.203, 1.276, 18.46], [6.946, 5.96, 17.574], [7.831, 6.129, 12.732], [4.483, 10.384, 15.112], [6.708, 8.8, 15.009], [10.098, 10.264, 17.71], [7.596, 4.333, 17.139], [8.363, 9.439, 16.91], [4.679, 8.599, 15.16], [4.142, 4.331, 15.522], [2.257, 2.292, 13.741], [6.892, 6.051, 20.876]]}, "run_times": ["melt and quench of 2 cells with the learned potential PET-MAD, 64 runs (172 atoms): 2,159 to 6,848 s each on 4 vCPUs (AMD EPYC, Intel Xeon).", "r²SCAN relaxation, 127 runs (172 atoms): 137 to 785 s each on 16 vCPUs (AMD EPYC, Intel Xeon).", "HSE06 single point, 4 runs (172 atoms): 536 to 922 s each on 16 vCPUs (AMD EPYC, Intel Xeon)."]}